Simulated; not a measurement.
{"formula": "La5Ge4", "space_group": "Pnma", "property": "Bader charges", "method": {"name": "r²SCAN, with Bader's analysis of the density", "program": "our DFT code", "known_error": "In our tests on over 100 crystals, our DFT code's and VASP's mean charges of an element differed by 0.01 e in the median, and by about 0.3 e at most, in perchlorates, where our DFT code's match a calculation with all the electrons."}, "notes": ["Sites are numbered by element in the order of the structure's list, and are given only where an element's atoms differ by 0.05 e or more.", "A Bader charge is not an oxidation state: in a salt it's usually smaller, and in an alloy it also counts how the atoms share the space.", "Our own script averages the atoms' charges, and gives any maximum of the density on a bond between two like atoms of a non-metal or metalloid to those atoms.", "Electrons between the atoms, as in an electride, count as an atom's unless the density has a maximum there.", "The remaining notes are on the crystal's structure and ground state.", "r²SCAN can give a metal moments that are too large, or that the real one lacks, and can choose the wrong order."], "caution": "The crystal's structure or ground state is in some doubt; see the notes after the results.", "values": {"mean_charges_e": {"La": 1.37, "Ge": -1.72}, "charges_of_unlike_sites_e": {"La1": 1.29, "La2": 1.42, "La3": 1.37, "Ge1": -1.57, "Ge2": -1.6, "Ge3": -1.85}, "mean_basin_volumes_Å3": {"La": 24.9, "Ge": 34.0}}, "structure": {"cell": {"a": 8.146, "b": 15.552, "c": 8.233}, "sites": [["La", "4c", 0.2247, 0.25, 0.0023], ["La", "8d", 0.0385, 0.1043, 0.6767], ["La", "8d", 0.1075, 0.612, 0.839], ["Ge", "4c", 0.1025, 0.25, 0.3925], ["Ge", "4c", 0.3325, 0.25, 0.6263], ["Ge", "8d", 0.2316, 0.0468, 0.0247]], "relaxed_in": "r²SCAN", "starting_structure": "a measured one from the Crystallography Open Database"}, "ground_state": {"method": "r²SCAN", "program": "our DFT code", "energy_above_hull_meV_per_atom": 13, "magnetic_order": "ferromagnetic", "kind_of_order_is_decided_in_this_method": false}, "notes_on_the_results": {"notes": ["The remaining notes are on the crystal's structure and ground state.", "An estimate puts this formula's other structure higher. It rests on a stored DFT result in VASP's r²SCAN, shifted by a fit to the scale of our DFT code's r²SCAN. Only the shift depends on a structure that a learned potential relaxed.", "The magnetic order is undecided, since a rougher run with opposed spins, which are slight within the atomic spheres, ended near or below parallel spins and wasn't followed up."]}, "run_times": {"this_property": ["Our DFT code, r²SCAN single point with Bader charges (36 atoms, 100 k-points, spin-polarised): 4.3 min on 16 vCPUs (AMD EPYC)."]}}